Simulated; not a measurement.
{"property": "migration barrier of a dopant or an impurity", "host": "Sc2O3", "host_structure": "bixbyite", "guest": "In", "defect": "interstitial In", "charge": 1, "unpaired_electrons": 0, "choice_of_charge": "A rough first look in r²SCAN tried the charges +3 and +1. This one was taken as the lowest of those over part of the gap. It needn't be the stable one at a given Fermi level.", "definition": "The highest point of the lowest path that was found on which the guest can travel without end in at least one direction, counted from the defect's lowest form (a form is a relaxed local minimum), at a fixed charge and spin. As for diffusion in equilibrium, the path needn't pass through that form, though a guest that starts there has to get out of it first. The guest may take a host atom's site while that atom stays beside it (within 3.3 Å for the lowest form, unless the path has a lower one, and about 4.7 Å on the way, or 0.3 Å more in the larger cell). It leaves out the energy to form the defect, and any trapping at others.", "method": "Plane-wave PAW DFT in our DFT code, on the host's r²SCAN lattice, with the supercell fixed and all atoms free. Forms were relaxed from many starts and joined by climbing-image elastic bands, in r²SCAN at 420 eV, in 80 sites with one mean-value k-point. The search then went on from its low forms and hops in 320 sites with the Γ point. In all it took 217 relaxations and 174 bands in r²SCAN. r²SCAN's barrier is from single points on the deciding structures, at 520 eV with one mean-value k-point. HSE06's adds to each of those the change from r²SCAN to HSE06 in the 80-site cell, where both relaxed the forms and the bands. HSE06 had no search of its own. The barrier has no spin polarisation. Single points at 420 eV, with the searches' k-points, then tested the lowest form and the highest saddle against r²SCAN's triplet and, if that lay under 2.5 eV above, against a start with opposite spins. Warnings about magnetism can come from those. A charged cell has a uniform background, and no correction, which would nearly cancel in a barrier. There is no zero-point, thermal, spin–orbit or added dispersion term.", "known_errors": "Against measured barriers of interstitials, r²SCAN missed 13 in covalent semiconductors, mostly silicon, by 0.11 eV on average (at worst 0.75 too low); 5 of H, Li and He in TiO₂, SnO₂ and In₂O₃ by 0.42 eV on average (at worst 1.15 too low); and 10 loosely measured ones, most in nitrides, by 0.43 eV on average (at worst 1.15 too low). HSE06 did about as well. None was of a halogen or in HfO₂, ZrO₂ or Al₂O₃, and a measured barrier can include trapping or be along a harder direction. The search can miss a lower form or path. A second one, with other random starts and twice the effort, moved 3 of 97 barriers by over 0.1 eV. VASP, on the same structures, came within 0.02 eV of 18 r²SCAN barriers of closed-shell defects in hosts with a gap, on average, and 0.11 at worst.", "migration_barrier_eV": {"r2SCAN": 1.45, "HSE06": 1.32}, "r2SCAN_barrier_is_for_travel": "in all three dimensions", "directions": {"about": "These are r²SCAN's as relaxed, and those by extent count from form A. Directions and planes are in the conventional cell, and stand for their equivalents, which together may span more dimensions than one path does. All but the lowest had a lighter search, and so are upper bounds.", "r2SCAN_barriers_by_extent_of_travel_eV": {"in all three dimensions": 1.45}}, "path": {"about": "Structures and energies here are r²SCAN's as relaxed, before the final single points, and energies count from form A. A letter stands for all of a form's copies by symmetry, and a hop may be taken either way. Up to five of the lowest forms are listed, with those on the path. Other atoms than those named may lie well off their sites.", "forms": {"A": {"r2SCAN_energy_eV": 0.0, "is": "In between the sites, with a displaced Sc atom 2.8 Å from it. Nearest to the guest are 3 O at 2.33 Å, 1 Sc at 2.77 Å and 3 O at 2.90 Å."}, "B": {"r2SCAN_energy_eV": 0.16, "is": "In between the sites, with a displaced Sc atom 2.9 Å from it. Nearest to the guest are 2 O at 2.17 Å."}, "C": {"r2SCAN_energy_eV": 0.6, "is": "In between the sites. Nearest to the guest are 3 O at 2.11 to 2.17 Å."}, "D": {"r2SCAN_energy_eV": 0.64, "is": "In between the sites. Nearest to the guest are 3 O at 2.18 Å, 3 O at 2.58 Å and 4 Sc at 2.61 to 2.70 Å."}, "E": {"r2SCAN_energy_eV": 0.65, "is": "In between the sites. Nearest to the guest are 2 O at 2.15 to 2.17 Å, 2 O at 2.39 to 2.54 Å and 2 Sc at 2.56 to 2.58 Å."}, "F": {"r2SCAN_energy_eV": 1.23, "is": "In between the sites, with a displaced Sc atom 2.9 Å from it. Nearest to the guest are 3 O at 2.08 to 2.24 Å."}}, "hops": [{"hop": 1, "between": ["A", "C"], "largest_moves": "O by 1.0 Å", "r2SCAN_energies_along_it_eV": [0.0, 0.15, 0.49, 0.68, 0.6]}, {"hop": 2, "between": ["D", "C"], "largest_moves": "Sc by 0.8 Å and In by 0.6 Å", "r2SCAN_energies_along_it_eV": [0.64, 0.68, 0.75, 0.69, 0.6]}, {"hop": 3, "between": ["E", "D"], "largest_moves": "In by 0.6 Å and Sc by 0.5 Å", "r2SCAN_energies_along_it_eV": [0.65, 0.65, 0.66, 0.66, 0.64]}, {"hop": 4, "between": ["E", "F"], "largest_moves": "Sc by 1.4 Å and In by 0.6 Å", "r2SCAN_energies_along_it_eV": [0.65, 0.93, 1.32, 1.26, 1.27, 1.23]}, {"hop": 5, "between": ["F", "F"], "largest_moves": "In by 2.1 Å", "r2SCAN_energies_along_it_eV": [1.23, 1.29, 1.4, 1.45, 1.4, 1.29, 1.23], "is_the_highest": true}], "a_sequence_of_hops_that_repeats": [1, 2, 3, 4, 5, 4, 3, 2, 1], "at_the_highest_saddle": "Nearest to the guest are 2 O at 2.04 Å and 1 Sc at 2.53 Å."}, "r2SCAN_as_relaxed_by_sites_in_the_supercell_eV": {"80": 1.56, "320": 1.45, "80, for the larger cell's form and saddle": 1.56}, "structures": {"about": "The cells are the host's r²SCAN ones. The atoms are those within 4.5 Å of the guest, in Å from it, as r²SCAN relaxed them. The saddle needn't lie beside the lowest form.", "space_group": "Ia-3 (206)", "conventional_cell_ang": [[9.835, 0.0, 0.0], [0.0, 9.835, 0.0], [0.0, 0.0, 9.835]], "supercell_ang": [[-9.835, 9.835, 9.835], [9.835, -9.835, 9.835], [9.835, 9.835, -9.835]], "lowest_form": ["In 0.00 0.00 0.00", "O 0.81 1.03 -1.92", "O -1.92 0.81 1.03", "O 1.03 -1.92 0.81", "Sc -1.60 -1.59 -1.60", "O 2.82 0.29 0.63", "O 0.28 0.63 2.82", "O 0.62 2.82 0.28", "O 0.30 -2.02 -2.14", "O -2.03 -2.14 0.30", "O -2.15 0.31 -2.03", "Sc 1.88 -0.72 2.24", "Sc 2.24 1.88 -0.73", "Sc -0.73 2.24 1.88", "Sc -0.62 -2.81 1.81", "Sc 1.80 -0.62 -2.82", "Sc -2.82 1.81 -0.62", "Sc 1.48 -3.18 -0.69", "Sc -3.18 -0.69 1.48", "Sc -0.69 1.49 -3.18", "O 2.95 -2.05 -1.63", "O -2.05 -1.63 2.95", "O -1.63 2.95 -2.05", "O 3.39 0.63 -2.06", "O 0.62 -2.05 3.39", "O -2.06 3.39 0.62", "Sc 4.24 -0.68 -0.67", "Sc -0.68 -0.66 4.24", "Sc -0.67 4.24 -0.68", "O 0.23 -4.36 0.69", "O 0.69 0.23 -4.37", "O -4.37 0.69 0.23"], "highest_saddle": ["In 0.00 0.00 0.00", "O -1.17 -1.09 -1.27", "O 1.17 -1.09 1.27", "Sc 0.00 2.53 0.00", "O 1.40 1.67 -1.63", "O -1.40 1.67 1.64", "O -1.50 2.09 -1.31", "O 1.50 2.09 1.31", "Sc -2.16 0.35 -2.50", "Sc 2.16 0.35 2.50", "Sc -0.07 -2.23 -2.56", "Sc 0.07 -2.23 2.56", "Sc 2.55 -2.23 0.35", "Sc -2.55 -2.23 -0.35", "O 1.36 -3.04 -1.18", "O -1.36 -3.04 1.18", "O 1.25 -0.73 -3.36", "O -1.25 -0.73 3.36", "Sc 2.79 0.37 -2.46", "Sc -2.79 0.37 2.46", "O 3.52 -1.16 -1.16", "O -3.52 -1.16 1.16", "Sc 0.03 2.80 -2.74", "Sc -0.03 2.80 2.74", "Sc 2.71 2.83 -0.38", "Sc -2.71 2.83 0.38", "O 3.69 -0.71 1.54", "O -3.69 -0.71 -1.54", "O -1.32 -3.64 -1.51", "O 1.32 -3.64 1.51", "O -1.42 -1.16 -3.83", "O 1.41 -1.16 3.83", "Sc 0.00 -4.25 0.00", "O -0.97 1.51 -3.92", "O 0.97 1.51 3.92", "O 0.91 4.10 -1.03", "O -0.91 4.10 1.04", "O 4.06 1.51 -1.09", "O -4.06 1.51 1.09"]}, "warnings_in_any_run_including_those_set_aside": {"cutoff_below_recommended": "The cutoff of 420 eV is below the recommended 500 eV.", "changed_orbitals": "An atom's p, d or f electrons moved to other orbitals or atoms between two SCF runs.", "barrier_in_doubt": "The path is highest at an end point, so it has no barrier, to the accuracy of force_tolerance.", "neb_end_point": "The first end point is at least 0.678 eV higher than another geometry on the same side of the energy maximum, so the barrier from this end point is underestimated.", "neb_electronic_states": "The barrier may be based on energies from two different electronic states.", "lost_moment": "An atom or the cell lost its initial magnetic moment."}, "run_times": ["a first look at one charge, with several r²SCAN relaxations side by side, in our DFT code (81 atoms): 211 s on 16 vCPUs (AMD EPYC).", "a stretch of the search, which is many r²SCAN relaxations and elastic bands, in our DFT code, 7 runs (81 to 321 atoms): 895 to 7,488 s each on 16 vCPUs (AMD EPYC).", "r²SCAN single point, in our DFT code, 2 runs (81 atoms): 17 to 20 s each on 16 vCPUs (AMD EPYC).", "r²SCAN single point, at the higher cutoff and on the finer mesh, in our DFT code, 4 runs (321 atoms): 135 to 164 s each on 16 vCPUs (AMD EPYC).", "relaxations in r²SCAN and then in HSE06, in our DFT code, 2 runs (81 atoms): 77 to 89 s each on 16 vCPUs (AMD EPYC).", "elastic bands in r²SCAN and then in HSE06, with their ends' relaxations, in our DFT code, 2 runs (81 atoms): 452 to 464 s each on 16 vCPUs (AMD EPYC).", "HSE06 single point, in our DFT code (81 atoms): 61 s on 16 vCPUs (AMD EPYC).", "r²SCAN single points that test a closed shell against spin-polarised states, in our DFT code (321 atoms): 599 s on 16 vCPUs (AMD EPYC).", "r²SCAN and HSE06 single points that test a closed shell against spin-polarised states, in our DFT code, 2 runs (81 atoms): 296 to 412 s each on 16 vCPUs (AMD EPYC)."]}